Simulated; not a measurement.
{"property": "adsorption energy", "adsorbate": "CCTBA", "adsorbate_name": "dicobalt hexacarbonyl tert-butylacetylene", "adsorbate_formula": "C12H10Co2O6", "surface": "a free monolayer of WSe₂", "series": ["Adsorption of CCTBA on layered materials, changing the material"], "definition": "The energy of the slab with one adsorbate, less those of the relaxed clean slab and the free adsorbate, so that a negative one means binding. It has no zero-point, thermal or spin–orbit term.", "method": "Plane-wave PAW DFT, with a dipole correction and Gaussian smearing of 0.01 eV, extrapolated to none. r²SCAN+rVV10 relaxed the slabs at a cutoff of 570 eV with a shifted 2×2 mesh. rev-vdW-DF2, RPBE-D3, HSE06-D3 and ωB97M-V are self-consistent single points on those structures, at 510 eV (570 for ωB97M-V). D3 is the dftd3 library's, with zero damping for RPBE and Becke–Johnson damping for HSE06. The free adsorbate is in a box, at Γ, relaxed from a conformer that the learned potential OrbMol chose. The DFT code's cutoffs are the middle of a smooth edge, and its single points have its search for lower electronic states. The slab's runs have no spin, and that with the adsorbate was tested for a magnetic state.", "slab": "The sheet has the bulk crystal's lattice, and one atom is held so that it can't drift. Its cell has 32 Se and 16 W, and one adsorbate on one side, which is 0.66 per nm².", "search": "The learned potential PET-MAD with D3 and another learned potential proposed poses from 240 starts and 54 further moves. DFT took a few steps in 14 trials, and went on to relax 4. The search was for the whole molecule, and didn't look for its reactions, whose products may lie much lower. A further search with PET-MAD, from 80 more starts, let the molecule's ligands slip on its metal, and DFT's trials include its best whole poses. Starts were put in contact, so a barrier may lie between the gas and a structure here.", "known_errors": "Against 9 measured energies of hydrocarbons, N₂ and CO on graphite or graphene, r²SCAN+rVV10 passed our check. It missed them by 0.01 eV on average (3% of their mean), and changes between like cases by 0.02 eV (7%). The other methods' errors in the energies were 6% in rev-vdW-DF2 and 6% in RPBE-D3. None of those adsorbates had Co, so this case counts as unchecked. In 76 adsorptions of molecules on silicon and, less often, its oxide and nitride, mostly weak ones, the mean differences from our values corrected to CCSD(T) were 8% (0.05 eV) for r²SCAN+rVV10, 10% for rev-vdW-DF2, 12% for ωB97M-V, 15% for RPBE-D3 and 17% for HSE06-D3. In 70 random cases, two searches that were at least as thorough as this one differed by over 0.05 eV in five (by up to 1.2 eV, or about 50%), and in a sixth only one of them found a minimum with the molecule whole. So a lower structure is missed in a few per cent or more. In 25 cases, 1.3 to 2 times the area moved the energy by 0.02 eV on average (1%), and 0.19 at most. In 27 cases on nine crystalline faces, a slab half as thick again moved it by 0.01 eV on average (1%) and 0.08 at most, but on rutile TiO₂(110) the thickness moved it by up to 0.3 eV (12%).", "adsorption_energy_eV": {"r²SCAN+rVV10": -0.78, "rev-vdW-DF2": -0.7, "RPBE-D3": -0.9, "HSE06-D3": -1.23, "ωB97M-V": -0.95}, "agreement": "The 5 functionals agree on the sign. They span 0.53 eV, or 68% of r²SCAN+rVV10's value.", "log10_of_the_desorption_rate_per_s": {"about": "Only an estimate, which takes the binding energy for the barrier. Its prefactor of 1e16 per second is assumed, and could be off by two or three powers of ten. Each 0.1 eV of error in the energy is about another, and r²SCAN+rVV10 mostly binds too strongly, so the true rate is probably higher, and may lie outside the range. A reaction may come first.", "150 °C": {"r²SCAN+rVV10": 7, "range_over_the_functionals": [1, 8]}, "300 °C": {"r²SCAN+rVV10": 9, "range_over_the_functionals": [5, 10]}}, "in_r²SCAN+rVV10": {"geometry": {"about": "A bond here is a distance within 0.4 Å of the sum of two covalent radii, or 0.3 Å with H.", "binding": "No atom of it is within bonding distance of the surface, and it has no ordinary hydrogen bond.", "pair_that_comes_nearest_to_a_bond_ang": {"adsorbate H to surface Se": 2.69}, "height_of_its_lowest_C_over_the_outermost_Se_ang": 2.99, "its_most_changed_bonds_free_and_adsorbed_ang": {"Co–C": [[1.944, 1.931], [1.966, 1.973], [1.94, 1.933], [1.965, 1.97]], "Co–Co": [[2.445, 2.457]]}, "largest_move_in_the_slab_but_for_H_ang": {"Se": 0.02}, "shortest_distance_to_its_periodic_images_ang": 5.43}, "parts_of_the_energy_eV": {"straining_the_slab": 0.0, "straining_the_adsorbate": 0.01, "between_its_periodic_images_without_the_slab": -0.01, "joining_the_two_in_those_shapes": -0.78}, "rVV10's_term_within_the_whole_eV": -0.67, "bader_charges_e": {"net_on_the_adsorbate's_atoms": -0.06}, "dipole_of_the_free_adsorbate_debye": 2.81, "shift_of_the_vacuum_level_on_adsorption_eV": 0.17, "structure": {"about": "In Å, from the slab's nearest atom, with z along the outward normal.", "cell_ang": [[13.2, 0.0, 0.0], [-6.6, 11.431, 0.0], [0.0, 0.0, 27.0]], "adsorbate": ["C 0.29 3.41 3.92", "C 0.34 1.98 4.46", "C 1.50 1.23 3.79", "C 0.54 2.00 5.98", "C -0.94 1.29 4.09", "C -1.64 0.94 3.00", "Co -2.87 1.65 4.30", "C -3.02 1.90 6.06", "O -3.10 2.05 7.19", "C -4.46 1.09 3.71", "O -5.47 0.74 3.31", "C -2.99 3.29 3.70", "O -3.09 4.36 3.29", "Co -1.71 -0.51 4.28", "C -0.40 -1.51 3.67", "O 0.43 -2.18 3.25", "C -1.58 -0.79 6.03", "O -1.49 -0.96 7.16", "C -3.06 -1.52 3.69", "O -3.91 -2.17 3.30", "H 1.26 3.90 4.08", "H -0.47 4.00 4.43", "H 0.08 3.42 2.85", "H 1.34 1.15 2.71", "H 2.43 1.76 3.97", "H 1.60 0.22 4.20", "H -0.27 2.52 6.48", "H 0.60 0.99 6.38", "H 1.48 2.52 6.22", "H -1.61 0.96 1.92"], "nearest_atoms_of_the_slab": ["Se 0.00 0.00 0.00", "Se -1.66 2.88 0.00", "Se -3.32 0.00 0.01", "Se 1.64 2.87 0.01", "Se 3.29 0.01 0.01", "Se -4.97 -2.85 0.01", "Se 1.64 -2.85 0.01", "Se -3.31 5.73 0.01", "Se -6.61 0.01 0.01", "W -1.66 0.96 -1.65", "Se -0.01 5.73 0.01"]}}, "orbital_levels_from_the_vacuum_eV": {"about": "A thin slab's edges differ from a thick crystal's, and may be those of either face. An empty level within 1.2 eV of the vacuum is left out.", "r²SCAN+rVV10": {"clean_slab_over_the_whole_zone": {"highest_filled": -5.35, "lowest_empty": -3.65}, "free_adsorbate": {"highest_filled": -6.08, "lowest_empty": -3.33}, "clean_slab_on_the_mesh": {"highest_filled": -5.4, "lowest_empty": -3.58}, "with_the_adsorbate_on_the_mesh": {"highest_filled": -5.57, "lowest_empty": -3.74, "shares_of_those_on_the_adsorbate": [0.0, 0.0]}}, "HSE06": {"clean_slab_over_the_whole_zone": {"highest_filled": -5.48, "lowest_empty": -3.44}, "free_adsorbate": {"highest_filled": -6.54, "lowest_empty": -2.63}, "clean_slab_on_the_mesh": {"highest_filled": -5.54, "lowest_empty": -3.36}, "with_the_adsorbate_on_the_mesh": {"highest_filled": -5.71, "lowest_empty": -3.53, "shares_of_those_on_the_adsorbate": [0.0, 0.0]}}}, "runs_below": "They are those on the slab with its adsorbate, and any that ran out of memory. The references' had like inputs, and are left out with their warnings. The first steps were stopped after six on purpose, which the DFT code can call a failure.", "run_times": ["relaxations with a learned potential, and not DFT (78 atoms): 57 s on one shared H100.", "search for poses with the learned potential PET-MAD-S 1.6.0 and D3, 2 runs (78 atoms): 1,125 to 1,330 s each on 16 vCPUs (AMD EPYC, Intel Xeon).", "r²SCAN+rVV10 first steps from several poses in the DFT code, 4 runs (78 atoms): 472 to 1,600 s each on 8 vCPUs (AMD EPYC).", "r²SCAN+rVV10 relaxation, 6 runs (78 atoms): 254 to 1,352 s each on 8 vCPUs (AMD EPYC, Intel Xeon).", "r²SCAN+rVV10 single point, 2 runs (78 atoms): 566 to 1,234 s each on 16 vCPUs (AMD EPYC, Intel Xeon).", "rev-vdW-DF2 and RPBE single points (78 atoms): 141 s on 8 vCPUs (Intel Xeon).", "HSE06 single point (78 atoms): 1,057 s on 16 vCPUs (AMD EPYC).", "run in the DFT code that needed more memory: 3,640 s on 16 vCPUs (AMD EPYC).", "ωB97M-V single point (78 atoms): 3,421 s on 32 vCPUs (AMD EPYC)."]}